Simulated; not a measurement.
{"material": "R-3m HgIn(01-12) on Fm-3m Cu(110)", "family": "joints between two conductors", "design": {"substrate": "Cu", "film": "HgIn", "fit": 1}, "method": "One abrupt interface between two stoichiometric slabs in vacuum, at 0 K, with the film strained to the substrate. Indices are on the axes of each space group's standard setting. Each crystal was relaxed beforehand in r²SCAN+rVV10 in VASP. The learned potential PET-MAD ranked its faces and endings, and with D3 chose the arrangement, and but for magnetic metals and some other magnets set the film's thinning and inner displacements and each slab's far face, which DFT holds as they are. r²SCAN+rVV10 in our DFT code (PAW, 480 eV, dipole correction) relaxed up to 6 Å on each side of the interface, and the same atoms of each slab alone, for up to three pairs of endings. The values are those of the pair with the highest work of separation less the cost of its two cuts, which is the potential's less what the bare slabs gain in DFT.", "check_against_measurements": {"summary": "The works were compared with published values for 30 pairs. The 6 pairs of solid elements, whose values rest on estimated surface energies, were 0.27 J/m² off (root mean square), but the 24 of a metal on a carbide, nitride or boride, mostly measured as liquid drops and then raised by 28% (the median by which the solid metals' calculated surface energies exceed their liquids' measured surface tensions), were 1.3 J/m² too high on average, and their differences hardly beat predicting none (1.15 against 1.26 J/m²). The work functions of 41 faces, nearly all of elements, were 0.31 eV off, and 0.11 eV too low on average. Works between other compounds, and the distance, are unchecked. About a fifth of the library was added after this comparison: most of its magnets, ordered alloys and semimetals, every crystal of over 24 atoms, and those with Pr, Nd or a noble gas.", "properties": {"work of separation": {"bar": "missed, with an error in a change of 1.18 J/m², against a bar of 0.45 and 1.44 for predicting no change", "least_change_taken_as_resolved": "1.45 J/m²"}, "contact potential": {"bar": "missed, with an error in a change of 0.41 eV, against a bar of 0.30 and 0.82 for predicting no change", "least_change_taken_as_resolved": "0.45 eV"}}}, "warnings": ["Nothing tests how far the two crystals would react in time, or whether this interface could be grown. Other faces, endings or oxygen contents can give very different values."], "caution": "Some of these results are doubtful; see the notes after them.", "substrate": {"formula": "Cu", "space_group": "Fm-3m", "lattice_lengths_A": [3.569, 3.569, 3.569], "face": "(110)", "cells_in_the_ending": 1, "outer_planes_before_relaxing": "Cu, Cu at 1.3 Å, Cu at 2.5 Å", "bare_work_function_eV": 4.55}, "film": {"formula": "HgIn", "space_group": "R-3m", "lattice_lengths_A": [3.67, 3.67, 12.975], "face": "(01-12)", "cells_in_the_ending": 1, "outer_planes_before_relaxing": "HgIn, HgIn at 2.9 Å", "on_the_relaxed_bare_face": "each element's outermost atom lies at a depth of 0.0 Å for Hg and 0.4 Å for In", "note": "The lattice lengths are the unstrained crystal's, and the bare levels the strained film's.", "bare_work_function_eV": 4.01}, "fit": "1 cell of HgIn(01-12) on 2 of Cu(110), with [2-1-10] along [001], in 18.0 Å² and 30 atoms; the film is strained by +4.8% and −2.7% in the plane and −1.1% along its normal", "values": {"work_of_separation_J_per_m2": 2.24, "shortest_distance_across_A": 2.63, "contact_potential_eV": -0.55}, "standard_errors": {}, "definitions": {"work_of_separation_J_per_m2": "The energy to part the interface into two relaxed slabs, with the film still strained.", "shortest_distance_across_A": "The shortest distance between an atom of the substrate and one of the film.", "contact_potential_eV": "The film's work function less the substrate's, on the bare faces that join."}, "search": ["the learned potential PET-MAD, with D3's dispersion, relaxed 32 placings, and has a work of separation of 2.35 J/m² for this one", "HgIn ends, before relaxing and in one cell of its face, in HgIn, HgIn at 2.9 Å"], "other_endings": [], "bonding": "shortest distance across 2.63 Å (Hg–Cu, the film's atom first); contacts within 1.17 times their covalent radii and 0.7 Å of both atoms' shortest: Hg–Cu 11.1 per nm² at 2.63–2.65 Å, In–Cu 27.8 per nm² at 2.74–2.89 Å", "structure": {"cell_A": [[0.0, 3.569, 0.0], [-5.048, 0.0, 0.0], [0.0, 0.0, 38.4]], "symbols": "Cu Cu Cu Cu Cu Cu Cu Cu Cu Cu Cu Cu Cu Cu Cu Cu Cu Cu Cu Cu Hg In Hg In Hg In Hg In Hg In", "substrate_atoms": 20, "positions_from_the_learned_potential_A": [[-1.26, 1.78, 7.02], [-2.52, 3.57, 8.16], [-1.26, 1.78, 9.45], [-2.52, 3.57, 10.69], [-1.26, 1.78, 11.93], [-2.52, 0.0, 13.18], [-1.26, 1.79, 14.42], [-2.52, 3.57, 15.67], [-1.27, 1.78, 16.92], [-2.53, 3.57, 18.14], [-3.78, 1.78, 7.02], [-5.04, 3.57, 8.16], [-3.78, 1.78, 9.45], [-5.05, 3.57, 10.69], [-3.79, 1.78, 11.93], [-5.05, 3.57, 13.18], [-3.78, 1.78, 14.41], [-0.0, 3.57, 15.67], [-3.79, 1.78, 16.91], [-0.01, 0.0, 18.14], [-1.8, 3.36, 31.38], [-4.33, 1.58, 31.07], [-0.81, 1.54, 28.44], [-3.29, 3.33, 28.39], [-4.41, 3.33, 25.64], [-1.88, 1.54, 25.64], [-2.91, 1.16, 22.69], [-0.31, 2.72, 22.99], [-1.26, 3.55, 20.44], [-3.79, 1.78, 19.78]], "relaxed_positions_A": [[-1.26, 1.78, 7.02], [-2.52, 3.57, 8.16], [-1.26, 1.78, 9.45], [-2.52, 3.57, 10.69], [-1.26, 1.78, 11.93], [-2.53, -0.0, 13.19], [-1.27, 1.78, 14.44], [-2.53, 3.57, 15.69], [-1.28, 1.78, 16.96], [-2.54, 3.57, 18.17], [-3.78, 1.78, 7.02], [-5.04, 3.57, 8.16], [-3.78, 1.78, 9.45], [-5.05, 3.57, 10.69], [-3.79, 1.78, 11.93], [-5.05, 3.57, 13.19], [-3.79, 1.78, 14.44], [-0.02, 3.57, 15.69], [-3.81, 1.78, 16.96], [-0.03, 0.0, 18.17], [-1.67, 3.33, 31.33], [-4.2, 1.56, 31.02], [-0.69, 1.52, 28.39], [-3.17, 3.31, 28.34], [-4.28, 3.31, 25.6], [-1.76, 1.52, 25.6], [-2.88, 1.16, 22.78], [-0.26, 2.74, 22.99], [-1.3, 3.55, 20.5], [-3.82, 1.77, 19.84]], "largest_force_eV_per_A": 0.018}, "notes_on_the_results": {"warnings": ["In the joined cell, through much of the slab of HgIn, some distances between neighbours have changed by about 0.6 Å beyond any strain, so it may no longer have the structure that is named."]}, "run_times": ["structure search with the learned potential PET-MAD and D3 (30 atoms): 75 s on 16 vCPUs (AMD EPYC).", "r²SCAN+rVV10 relaxation of a slab in our DFT code, 3 runs (10 to 30 atoms): 26 to 58 s each on 16 vCPUs (AMD EPYC).", "r²SCAN+rVV10 single point of a slab in our DFT code, 3 runs (10 to 30 atoms): 17 to 46 s each on 16 vCPUs (AMD EPYC, Intel Xeon)."]}